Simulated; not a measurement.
{"formula": "Sr2YAg5S6", "space_group": "C2/m", "property": "point defect", "of": {"defect": "Ag vacancy", "site": ["Ag", "4i", 0.3479, 0, 0.0415]}, "method": {"name": "HSE06 supercell at one k-point, with the atoms held where r²SCAN left them after a search in PBEsol, and corrected for its size", "program": "VASP 6.6.1, with our DFT code for the band gap and the permittivities, and pydefect 0.10.1 for the correction"}, "notes": ["A shallow level's depth isn't the hybrid's own, since the model takes its mass and permittivity from the study in r²SCAN.", "The remaining notes are on the crystal's structure and ground state.", "r²SCAN puts Cu's and Ag's filled d levels too high, so such a compound's gap is typically 0.6 to 1.1 eV too narrow, and can close."], "caution": "Some of these results are doubtful; see the notes after them.", "values": {"host_band_gap_eV": 2.29, "stable_charges": [0, -1], "transition_levels": [{"charges": "0/-1", "above_valence_band_eV": 0.06, "below_conduction_band_eV": 2.23, "kind": "shallow acceptor"}]}, "structure": {"cell": {"a": 13.724, "b": 4.048, "c": 11.226, "beta": 96.6}, "sites": [["Ag", "2a", 0, 0, 0], ["Ag", "4i", 0.0122, 0, 0.2509], ["Ag", "4i", 0.3479, 0, 0.0415], ["Sr", "4i", 0.2568, 0, 0.6953], ["Y", "2d", 0, 0.5, 0.5], ["S", "4i", 0.1289, 0, 0.4504], ["S", "4i", 0.1579, 0, 0.1135], ["S", "4i", 0.3998, 0, 0.271]], "relaxed_in": "r²SCAN", "starting_structure": "a calculated one, made by putting other elements into a structure from the Materials Project or the Crystallography Open Database and relaxing it with the learned potential PET-OMat"}, "ground_state": {"method": "r²SCAN", "program": "our DFT code", "energy_above_hull_meV_per_atom": 0, "magnetic_order": "none"}, "notes_on_the_results": {"notes": ["Charges from +1 to −1 were calculated, in a supercell of 70 atoms whose images lie 11.2 Å apart. There, at one mean-value k-point, away from Γ, VASP relaxed eleven defect structures with PBEsol, and then, with r²SCAN, the best at each charge that the defect held. A relaxation stops, often at its first step in the second functional, once it is predicted to gain under 4 meV more in the first or 8 meV in the second, and that gain is counted. One that runs out of steps may have up to 50 meV left. The size correction (after Kumagai and Oba) uses a static permittivity of 13.9 to 15.1 by axis. Of three sites it is on the one that is lowest at a charge of −1, by 0.05 and 0.14 eV in PBEsol. Its other charges were started only there, and on another site its levels may differ.", "VASP then ran HSE06 on two of the defect's structures and on the perfect cell, with the atoms held. Those are the states that were stable in r²SCAN or might become so, and the hybrid hasn't tested any other charge. The valence-band top is the perfect cell's highest level, moved by r²SCAN's step from its k-point to the true top, and the gap of 2.3 eV is HSE06's by our DFT code.", "As the Fermi level rises through the gap, the defect's charge goes from 0 to −1. (0/−1) is shallow: no deeper state of its hole was found, and a hydrogen-like model with a calculated band mass of 0.91 free-electron masses binds it by roughly 0.059 eV. No positive state was found to be stable in the gap.", "Counting from the valence-band top, the study from r²SCAN's energies, in the same gap, has (0/−1) shallow, about 0.059 eV from the valence-band top by a hydrogen-like model.", "At a charge of −1, its 4 nearest S (at first 2.59 to 2.82 Å away) move about 0.05 Å outwards, and its 2 nearest Ag (at first 2.98 Å away) move about 0.05 Å inwards.", "In HSE06 some of the charge is in a band at a charge of 0, so that state is left out.", "These further numbers aren't settled. A state at a charge of 0 isn't counted, since some of the charge is in a band. If it is counted, then by HSE06's own states, at 0 and −1, (0/−1) lies 0.10 eV above the valence-band top. The energy of so spread a hole depends on the cell. At its one k-point, the perfect crystal's highest filled level lies 0.10 eV below the valence-band top, and the hole gains up to 0.08 eV by exchange with itself."], "on_the_method": {"known_error": "This sort of defect wasn't checked systematically, but donors' levels deeper than 0.1 eV were 0.3 eV from measured ones on average, and anion vacancies' 0.5 eV."}}, "run_times": {"this_property": ["Our DFT code, r²SCAN single point (14 atoms, 36 k-points): 16 s on 4 vCPUs (Intel Xeon Platinum 8488C).", "Our DFT code, HSE06 single point with band energies (14 atoms, 36 k-points, bands at 2 k-points): 69 s on 16 vCPUs (AMD EPYC).", "Our DFT code, r²SCAN single point with band energies (14 atoms, 96 k-points, bands at 4 k-points): 42 s on 4 vCPUs (Intel Xeon).", "Our DFT code, r²SCAN DFPT Γ-point phonons, permittivity and Born charges with their ground state (14 atoms, 60 k-points, further k-points of its own for the field's response): 82 s on 16 vCPUs (AMD EPYC).", "pydefect, finite-size charge corrections, 11 runs: 2 to 3 s each on 4 vCPUs (AMD EPYC), summing to 25 s.", "Its runs, timed or not, include those on the perfect crystal, and the semilocal search for the defect's structures."]}}